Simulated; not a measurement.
{"formula": "Ir(SO4)2", "space_group": "C2/m", "property": "orbital make-up of the electronic states", "method": {"name": "r²SCAN+rVV10, with Löwdin's projections of the states", "program": "our DFT code", "known_error": "In our tests on 61 crystals, our DFT code and VASP agreed within 0.05 eV on a centre and 1 point on a share nine times in ten, but another choice of orbitals often changes a share by 10 to 60% of itself, and typically moves a centre by 0.1 eV, or by 0.3 for an early metal's d and 0.7 for a metal's p."}, "notes": ["Our DFT code projects the states on free atoms' orbitals, made orthogonal by Löwdin's method, and our own script averages over energy, so counts and shares are approximate.", "A shell's centre is the mean energy of the middle 80% of its filled states, over all its element's atoms, and its marks are the means around their 10% and 90% points. Its count includes its share of the bonds, so a formally empty shell has one too.", "What a shell has below the lowest energy that is counted, as in the 2s bands of N, O and F, is left out, so its count can be short.", "Energies are from the valence-band top, and states are counted down to −12 eV. A shell may have gaps between its marks, so its centre is a mean and needn't be a level. Weight in a distant band can pull a mark far out, and the centre too.", "The shares of the highest filled and the lowest empty state are means over any states that are degenerate with them. Those within 0.3 eV can differ, since a flatter band nearby can outweigh that state.", "The rest of the states lies in shells that aren't named, such as most elements' outer s, or in no orbital, as between the atoms. Most metals' empty p shells aren't projected on, so their neighbours' counts and shares take in part of that weight.", "These states are calculated without spin–orbit coupling, which would split Ir 5d.", "The remaining notes are on the crystal's structure and ground state.", "Without a U, the gap in r²SCAN+rVV10 of a compound with moments on an open d shell can be several times too narrow.", "The magnetic orders were compared without spin–orbit coupling, which is strong on Ir, and can change which is lowest.", "r²SCAN+rVV10 can choose the wrong magnetic order, or give one to a crystal that really has none."], "structure": {"cell": {"a": 9.508, "b": 6.606, "c": 4.564, "beta": 100.96}, "sites": [["Ir", "2a", 0, 0, 0], ["S", "4i", 0.1981, 0, 0.6572], ["O", "4i", 0.1717, 0, 0.3186], ["O", "4i", 0.3482, 0, 0.76], ["O", "8j", 0.1161, 0.175, 0.7658]], "relaxed_in": "r²SCAN+rVV10", "starting_structure": "a calculated one from the Alexandria database"}, "values": {"filled_shells": {"Ir 5d": {"electrons_per_atom": 6.8, "centre_eV": -3.31, "lower_mark_eV": -8.3, "upper_mark_eV": -0.6}, "S 3p": {"electrons_per_atom": 1.3, "centre_eV": -7.51, "lower_mark_eV": -9.2, "upper_mark_eV": -3.7}, "O 2p": {"electrons_per_atom": 4.7, "centre_eV": -4.47, "lower_mark_eV": -8.7, "upper_mark_eV": -1.9}}, "shares_within_0.3_eV_of_the_valence_band_top_percent": {"Ir 5d": 52, "O 2p": 45, "S 3p": 1, "the rest": 2}, "shares_within_0.3_eV_of_the_conduction_band_bottom_percent": {"Ir 5d": 63, "O 2p": 35, "S 3p": 1, "the rest": 1}, "shares_of_the_highest_filled_state_percent": {"Ir 5d": 51, "O 2p": 46, "the rest": 2}, "shares_of_the_lowest_empty_state_percent": {"Ir 5d": 62, "O 2p": 35, "S 3p": 1, "the rest": 2}}, "ground_state": {"method": "r²SCAN+rVV10", "program": "our DFT code", "energy_above_hull_meV_per_atom": 20, "magnetic_order": "antiferromagnetic"}, "run_times": {"this_property": ["Our DFT code, r²SCAN+rVV10 single point with density of states (22 atoms, 6×6×6 k-mesh, 11×11×11 k-mesh for the density of states, spin-polarised): 1.9 min on 16 vCPUs (AMD EPYC)."]}}